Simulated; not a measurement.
{"what": "Modifying a surface, as before an etch: N replaced by 3 F, on bare HfN(100)", "coverage": "1 exchange in the cell, which is 1.2 per nm², or 1/8 for each (1×1) cell of the unreconstructed face", "series": "The coverage changes, through 1, 2, 4, 6 and 8 in the cell.", "method": "Plane-wave PAW DFT in our DFT code, with a smooth cutoff centred on 570 eV, a shifted 4×4 mesh, a dipole correction, and Gaussian smearing of 0.2 eV, extrapolated to zero. Slabs and gases were relaxed in r²SCAN+rVV10. RPBE and rev-vdW-DF2 are single points on the r²SCAN+rVV10 structures and lattice, and of those only rev-vdW-DF2 has dispersion. The cell keeps the untreated lattice, so a modified layer can be strained. Energies have no zero-point, thermal or spin–orbit terms, and none is a barrier. Each slab's energy had a search for lower electronic states, spin-polarised ones included. Each gas is the lowest of a few shapes, in each functional's own lowest spin, which needn't be the measured ground state.", "starting_surface": "Hf₃₂N₃₂, over 81.5 Å². The slab was cut from the bulk crystal, with 4 atomic layers. The lowest 2 are held at the bulk's places.", "search": "Basin hopping with short anneals, on the learned potentials PET-MAD-XS and PET-MAD-S (1.6), which have no spin, tried 5,457 structures, with the added atoms on the surface, in its bonds and beneath it. The lowest structures with other added elements were also tried here, first on a learned potential. The surface's own atoms could move, but none was added or lost beyond the exchange, which fixes only the net composition. A structure didn't count if a molecule had come off, if two like added atoms had bonded, if one lay among the held atoms, or if it stood over 6 Å above the starting top. DFT calculated 16 of them and relaxed 4, with PET-MAD-S choosing the optimiser's steps. DFT ranked them without spin, apart from the few that had a search for lower states. The lowest in this cell needn't be the real surface's form, nor one that it can reach.", "known_errors": "This surface's values haven't been checked against measurements. On elemental metals, r²SCAN+rVV10 overbound 14 measured adatoms by a mean 12% of their bonds (0.41 eV), and RPBE erred by 5%. Against nine measured enthalpies of reactions among main-group gases, the bare electronic energies were off by a mean 2% (0.16 eV) in r²SCAN+rVV10, 8% in RPBE, 5% in rev-vdW-DF2 and 2% in HSE06. Against four of tungsten's fluorides, which also lack spin–orbit coupling, r²SCAN+rVV10 overbound by a mean 7% (0.9 eV). Removal energies haven't been checked against measurements, and aren't etch rates. They can jump by several eV between coverages, with how well the hole heals. Of about 1,600 whose remaining atoms another calculation also reached, a fifth were over 10% lower with the rest in its lowest known form. RPBE's removal energies can be far below the others'. In one test each on Si, TiN and HfO₂, relaxing the slabs in RPBE at its own volume raised them by 1, 5 and 19% (up to 0.65 eV), which closed under a fifth of that difference. A second search, twice as hard and from another seed, ended over 0.05 eV a cell above or below the first in 3 of 78 plain overlayers, and in 33 of 76 rebuilt layers. Those 33 differed by a median 3% of the mean reaction energy (0.04 eV), and four by over 10%. On the same structures and one k-point, VASP differed from our DFT code by a mean 0.7% in both 173 reaction energies (0.01 eV) and 100 removal energies (0.03 eV).", "doubts": ["Some of these results are doubtful; see the notes after them."], "lowest_structure_in_r²SCAN+rVV10": "The added atoms lie on the surface, and break none of its back bonds.", "reaction_energies_eV (negative is downhill)": [{"reaction": "N(surface) + 3 HF(g) → 3 F(surface) + NH₃(g)", "mean_from_the_starting_surface": {"r²SCAN+rVV10": -5.68, "RPBE": -5.03, "rev-vdW-DF2": -4.69}, "methods_on_its_sign": "they agree"}, {"reaction": "N(surface) + 3/2 F₂(g) → 3 F(surface) + 1/2 N₂(g)", "mean_from_the_starting_surface": {"r²SCAN+rVV10": -13.12, "RPBE": -12.32, "rev-vdW-DF2": -11.98}, "methods_on_its_sign": "they agree"}], "taking_off_an_atom": {"about": "The energy to take one atom of the surface into the gas, alone or with ligands from within 5 Å. PET-MAD-S ranked up to 12 unlike atoms that have enough within that reach, mostly with only their own and the nearest others, and DFT relaxed what the easiest of those left behind. That had no further search, so each value is an upper bound on its reaction's energy in this cell. A lone atom was taken from a modified site. Bonds and moves are net changes, since a like atom can drop into the hole. Only these products were tried.", "from_this_surface": [{"leaves_as": "HfF(g)", "its_unpaired_electrons_in_r²SCAN+rVV10": 1, "energy_eV": {"r²SCAN+rVV10": 8.08, "RPBE": 6.55, "rev-vdW-DF2": 7.77}, "methods_on_the_sign": "they agree", "bonds_cut": {"Hf–N": 5}, "its_ligands": "It had 1 of its 1 ligand already.", "atoms_tried": 5, "largest_move_of_the_rest_Å": 0.19, "doubts": ["Some of these results are doubtful; see the notes after them."], "notes_on_the_results": {"doubts": ["It's magnetic in r²SCAN+rVV10 (1.1 μB over all atoms) but hardly or not at all in RPBE, so that may be r²SCAN's known excess of magnetism."]}}], "from_the_starting_surface": [{"leaves_as": "Hf(g)", "its_unpaired_electrons_in_r²SCAN+rVV10": 2, "energy_eV": {"r²SCAN+rVV10": 8.68, "RPBE": 7.59, "rev-vdW-DF2": 8.72}, "methods_on_the_sign": "they agree", "bonds_cut": {"Hf–N": 5}, "atoms_tried": 1, "largest_move_of_the_rest_Å": 0.16}]}, "the_modified_layer": {"about": "All in r²SCAN+rVV10, as means over each group. For the surface's own atoms, two numbers are the values before and after the modification. Bonds are judged by distance. A back bond joins two of the starting surface's atoms, other than H and terminal groups, and counts as broken once it's 25% longer or another atom has gone into it. ICOHP (more negative for a stronger covalent bond, and not a bond energy) and the bond order ICOBI come from our DFT code's own, still provisional projection, and compare only between bonds of the same elements. Bader's charges are left out where their basins are in doubt. Löwdin's depend on the projection, and show only trends.", "added_atoms": [{"atoms": "3 F, bonded to 1 Hf", "height_over_those_Å": 1.91, "Bader_charge_e": -0.72, "Löwdin_charge_e": -0.43, "F–Hf": {"length_Å": 1.915, "ICOHP_eV": -7.2, "ICOBI": 0.83}}], "lowest_and_highest_added_atom_over_the_starting_top_Å": [2.03, 2.04], "mean_distance_to_the_nearest_like_added_atom_Å": {"F": 3.22}, "the_surface's_atoms": [{"atoms": "3 Hf, bonded to 1 F of the added atoms", "rise_Å": 0.28, "Bader_charge_e": [2.04, 2.41], "change_of_Löwdin_charge_e": 0.32, "back_bonds_an_atom": {"before": 5.0, "kept": 5.0}, "kept_back_bonds": {"to": "N", "length_Å": [2.238, 2.296], "ICOHP_eV": [-4.08, -3.61], "ICOBI": [0.585, 0.499]}}], "broken_back_bonds_in_the_cell": 0, "the_cell's_net_and_summed_absolute_moments_μB": {"after": [0.84, 0.8], "note": "0.8 of that last sum lies on the held atoms at the slab's back, and not in the modified layer."}}, "levels_eV": {"work_function_before_and_after": {"r²SCAN+rVV10": [2.45, 4.45], "RPBE": [2.22, 4.28], "rev-vdW-DF2": [2.84, 4.74]}, "its_change": {"r²SCAN+rVV10": 1.99, "RPBE": 2.06, "rev-vdW-DF2": 1.9}}, "other_structures": {"others_that_r²SCAN+rVV10_relaxed_to_within_0.01_to_0.2_eV_a_cell": 2}, "structure": {"about": "Relaxed in r²SCAN+rVV10, in Cartesian Å, and without its 32 deepest atoms.", "cell": [[9.03, 0.0, 0.0], [0.0, 9.03, 0.0], [0.0, 0.0, 26.0]], "added": ["F 6.77 6.77 10.88", "F 4.50 4.50 10.88", "F 0.02 0.02 10.88"], "others": ["Hf 6.77 6.77 8.97", "Hf 0.05 0.05 8.96", "Hf 4.46 4.46 8.96", "N 2.27 8.99 8.84", "N 4.56 2.24 8.84", "N 8.99 2.27 8.84", "N 2.24 4.56 8.84", "N 4.51 6.78 8.73", "N 6.78 4.51 8.73", "N 6.76 0.00 8.73", "N 0.00 6.76 8.73", "Hf 2.26 6.77 8.70", "Hf 6.77 2.26 8.70", "Hf 4.46 0.06 8.67", "Hf 0.06 4.46 8.67", "Hf 2.26 2.26 8.66", "N 2.26 6.77 6.62", "N 6.77 2.26 6.62", "N 6.77 6.77 6.61", "N 9.00 9.00 6.59", "N 4.54 4.54 6.59", "N 4.55 9.00 6.58", "N 9.00 4.55 6.58", "Hf 0.05 2.24 6.50", "Hf 2.28 4.46 6.50", "Hf 2.24 0.05 6.50", "Hf 4.46 2.28 6.50", "Hf 6.75 4.53 6.48", "Hf 6.80 9.01 6.48", "Hf 4.53 6.75 6.48", "Hf 9.01 6.80 6.48"]}, "notes_on_the_results": {"doubts": ["It's magnetic in r²SCAN+rVV10 (0.8 μB over all atoms) but hardly or not at all in RPBE, so that may be r²SCAN's known excess of magnetism."]}, "run_times": ["r²SCAN+rVV10 relaxation of the starting surface in our DFT code, with other functionals' single points (64 atoms): 7,246 s on 16 vCPUs (Intel Xeon).", "r²SCAN+rVV10 relaxations of a gas in our DFT code, with other functionals' single points, 6 runs (1 to 4 atoms): 56 to 2,175 s each on 8 vCPUs (AMD EPYC, AMD EPYC 9755, Intel Xeon).", "relaxations with the treatment undone, on the learned potential PET-MAD-S (1.6): 135 s on 32 vCPUs (AMD EPYC 9755).", "r²SCAN+rVV10 relaxations of the surfaces that products leave behind, in our DFT code, with other functionals' single points, 2 runs (63 to 64 atoms): 1,274 to 2,360 s each on 32 vCPUs (AMD EPYC).", "basin hopping on the learned potentials PET-MAD-XS and PET-MAD-S (1.6), 2 runs (66 atoms): 528 to 897 s each on 16 vCPUs (AMD EPYC).", "r²SCAN+rVV10 relaxations of a coverage's candidates in our DFT code, with other functionals' single points (66 atoms): 3,256 s on 32 vCPUs (AMD EPYC).", "relaxations with a learned potential, and not DFT, 2 runs (66 atoms): 1 s each on one shared H100.", "a look for atoms to remove, on the learned potential PET-MAD-S (1.6): 25 s on 32 vCPUs (AMD EPYC 9755)."]}